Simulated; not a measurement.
{"formula": "PdCu6Au12", "space_group": "R-3", "property": "Mössbauer parameters", "of": {"nucleus": "197Au"}, "method": {"name": "r²SCAN", "program": "dft", "known_error": "Those of linear gold(I) were 11 to 38% too small, and those of square-planar gold(III) up to 1.9 mm/s off, most of all where the measured one is near zero."}, "notes": ["Spin–orbit coupling is left out, which can move the gradients at and beside Au. In our tests it moved some heavy elements' by next to nothing, and Bi's in Bi₂Se₃ by over half.", "Where the asymmetry is near 1, the signs and Vzz's axis say little."], "caution": "Some of these results are doubtful; see the notes after them.", "values": {"sites": {"Au1": {"isomer_shift_mm_per_s": null, "quadrupole_splitting_mm_per_s": 0.63, "Vzz_1e21_V_per_m2": 5.43, "asymmetry": 0.74, "Vzz_axis": "at 43° to its shortest bond (to Cu)"}, "Au2": {"isomer_shift_mm_per_s": null, "quadrupole_splitting_mm_per_s": 0.86, "Vzz_1e21_V_per_m2": 7.1, "asymmetry": 0.97}}}, "structure": {"cell": {"a": 12.22, "c": 6.884}, "sites": [["Pd", "3a", 0, 0, 0], ["Cu", "18f", 0.0324, 0.2814, 0.3306], ["Au", "18f", 0.0066, 0.1406, 0.6622], ["Au", "18f", 0.0645, 0.5587, 0.6721]], "relaxed_in": "r²SCAN", "starting_structure": "a calculated one from the Alexandria database"}, "ground_state": {"method": "r²SCAN", "program": "dft", "energy_above_hull_meV_per_atom": 24, "magnetic_order": "none"}, "notes_on_the_results": {"notes": ["The parameters are for atoms at rest. Velocities are for the γ ray of 77.3 keV. The splitting has the sign of eQVzz, for the ground level's tabulated quadrupole moment Q of +547 mb (Stone, IAEA, INDC(NDS)-0833, 2021). A site's number counts its element's sites in the structure's order.", "At Au1 the isomer shift comes out as +0.50 mm/s.", "At Au1, a coarser mesh of k-points changes the quadrupole splitting by 0.03 mm/s.", "At Au2 the isomer shift comes out as +0.74 mm/s.", "At Au2, a coarser mesh of k-points changes the quadrupole splitting by 0.04 mm/s.", "At Au2 the asymmetry is so near 1 that the quadrupole splitting and Vzz have no sign.", "By Löwdin's projections in the DFT code, Au1's d orbitals hold 9.76 electrons, and dxy + dx²−y² − (dxz + dyz)/2 − dz² is −0.01, with z along the axis of Vzz; Au2's d orbitals hold 9.76 electrons, and dxy + dx²−y² − (dxz + dyz)/2 − dz² is −0.01, with z along the axis of Vzz. These counts move charge from anions to cations, so they compare only between sites with like neighbours, and to about 0.03 electron. A positive imbalance makes Vzz more positive, but uneven p orbitals, which aren't counted, often outweigh it.", "The isomer shift is against a source in Pt, from the density at the nucleus by a straight line that is fitted to the measured shifts of 12 sites. It misses those by nearly a fifth of their range, so the shift isn't given as a value."]}, "run_times": {"this_property": ["r²SCAN single point with electric field gradients (19 atoms, 756 k-points): 1.9 min on 16 vCPUs (Intel Xeon).", "r²SCAN single point with electric field gradients on a coarser k-mesh as a check (19 atoms, 7×7×7 k-mesh): 2.1 min on 4 vCPUs (Intel Xeon).", "r²SCAN single point (19 atoms, 7×7×7 k-mesh): 30 s on 16 vCPUs (Intel Xeon).", "Together these used 47 vCPU-minutes."]}}